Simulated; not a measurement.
{"formula": "Pt4Zn7Ga", "space_group": "P-1", "property": "relaxed structure and formation energy", "method": {"name": "r²SCAN", "program": "our DFT code", "known_error": "On alloys and other crystals with few anions or none in our tests, it missed measured formation enthalpies by 0.05 eV per atom and volumes by 1.5% on average. Its competing phases and elements may have used any of our builds. Put on one zero, their energies agreed within 0.13 meV per atom in nine of ten, but about one magnetic run in fifty ended in another state."}, "notes": ["A learned potential took the relaxation's first steps, and DFT finished it. No distortion of lower symmetry was looked for, except any that an order of spins or orbitals brings, so the crystal may be unstable against one.", "The values with spin–orbit coupling rest on a further run, with no atom moved. All the others leave it out. In our tests on six compounds, our DFT code and VASP differed by 0.01 eV per atom on average in the coupling's effect on the formation energy.", "The hull is built from a list of measured and predicted phases of these elements, in the same method. Most of those were relaxed by a learned potential and then loosely by DFT, which in a few left the potential's cell as it was.", "In our tests the cohesive energies of 22 transition metals missed by 0.4 eV per atom on average, and a compound carries its elements' errors in proportion.", "The states at the Fermi level are averaged over about 0.1 eV.", "A label such as Pt1 counts that element's sites, in the structure's order.", "The formation energy is relative to fcc Pt, hcp Zn and α-Ga.", "Our list of phases has no other structure of this formula, so none was compared."], "structure": {"cell": {"a": 4.947, "b": 5.425, "c": 7.004, "alpha": 107.96, "beta": 90.5, "gamma": 94.31}, "sites": [["Pt", "2i", 0.1195, 0.8519, 0.2924], ["Pt", "2i", 0.3323, 0.3658, 0.2578], ["Zn", "1a", 0, 0, 0], ["Zn", "2i", 0.1661, 0.7158, 0.6163], ["Zn", "2i", 0.2381, 0.5152, 0.9383], ["Zn", "2i", 0.3706, 0.2143, 0.584], ["Ga", "1d", 0.5, 0, 0]], "relaxed_in": "r²SCAN", "before_relaxation": {"source": "a calculated one from the Alexandria database", "space_group": "P-1", "cell": {"a": 5.009, "b": 5.483, "c": 7.083, "alpha": 108.01, "beta": 90.39, "gamma": 94.24}, "sites": [["Pt", "2i", 0.1234, 0.8532, 0.2915], ["Pt", "2i", 0.3319, 0.3661, 0.2594], ["Zn", "1a", 0, 0, 0], ["Zn", "2i", 0.1666, 0.7157, 0.6159], ["Zn", "2i", 0.2394, 0.512, 0.9385], ["Zn", "2i", 0.3687, 0.2134, 0.5864], ["Ga", "1d", 0.5, 0, 0]]}}, "values": {"formation_energy_eV_per_atom": -0.432, "energy_above_hull_meV_per_atom": 95, "cohesive_energy_eV_per_atom": 3.42, "band_gap_eV": 0.0, "states_at_fermi_level_per_eV_per_atom": 0.26, "unenhanced_sommerfeld_coefficient_mJ_per_K2_per_mol_of_atoms": 0.62, "density_g_per_cm3": 12.18, "volume_Å3_per_atom": 14.85, "magnetic_order": "none", "formation_energy_with_spin_orbit_eV_per_atom": -0.41, "band_gap_with_spin_orbit_eV": 0.0, "states_at_fermi_level_with_spin_orbit_per_eV_per_atom": 0.26, "dimensions_of_bonding": 3, "is_polar": false, "nearest_neighbours_Å": {"Pt–Ga": 2.44, "Zn–Ga": 2.47, "Pt–Zn": 2.5, "Zn–Zn": 2.53}, "neighbours": {"Pt1": "8 Zn at 2.50 to 2.74 Å, 2 Pt at 2.85 and 2.99 Å and 1 Ga at 3.04 Å", "Pt2": "1 Ga at 2.44 Å, 8 Zn at 2.55 to 2.81 Å and 2 Pt at 2.85 and 2.99 Å", "Zn1": "2 Ga at 2.47 Å, 4 Pt (2 at 2.50 and 2 at 2.67 Å) and 6 Zn (2 at 2.82, 2 at 2.87 and 2 at 3.11 Å)", "Zn2": "5 Pt at 2.61 to 2.81 Å, 7 Zn at 2.76 to 3.09 Å and 1 Ga at 3.05 Å", "Zn3": "6 Zn at 2.53 to 3.11 Å, 4 Pt (1 at 2.65, 1 at 2.67 and 2 at 2.69 Å) and 1 Ga at 2.75 Å", "Zn4": "5 Pt at 2.55 to 2.74 Å and 6 Zn at 2.63 to 3.09 Å", "Ga": "4 Pt (2 at 2.44 and 2 at 3.04 Å) and 6 Zn (2 at 2.47, 2 at 2.75 and 2 at 3.05 Å)"}, "lowest_mixture_of_other_formulas": [{"formula": "PtZn2", "space_group": "Cmcm", "share_of_atoms": 0.875, "formation_energy_eV_per_atom": -0.512, "structure_is_from": "Alexandria"}, {"formula": "PtGa2", "space_group": "Fm-3m", "share_of_atoms": 0.125, "formation_energy_eV_per_atom": -0.63, "structure_is_from": "the Materials Project"}], "energy_above_that_mixture_meV_per_atom": 95}, "notes_on_the_results": {"notes": ["No lower state came from starting with parallel spins."]}, "run_times": {"relaxation_and_ground_state": ["The learned potential PET-MAD, first guess at the structure, which DFT may not use (12 atoms): 17 s on 4 vCPUs (AMD EPYC).", "Our DFT code, r²SCAN single point (12 atoms, 60 k-points, spin-polarised): 61 s on 4 vCPUs (Intel Xeon).", "Our DFT code, r²SCAN single point, 4 runs (12 atoms): from 15 s (196 k-points, light settings) to 31 s (480 k-points) on 16 vCPUs (Intel Xeon), summing to 93 s.", "Our DFT code, r²SCAN relaxation (12 atoms, 240 k-points, 6 steps): 28 s on 16 vCPUs (Intel Xeon).", "Our DFT code, r²SCAN single point with band energies (12 atoms, 280 k-points, bands at 665 k-points): 63 s on 16 vCPUs (Intel Xeon).", "Our DFT code, r²SCAN single point with density of states (12 atoms, 120 k-points, 960-point k-mesh for the density of states): 18 s on 16 vCPUs (Intel Xeon).", "Our DFT code, r²SCAN+SOC single point with density of states (12 atoms, 120 k-points, 960-point k-mesh for the density of states): 2.3 min on 16 vCPUs (Intel Xeon).", "Together these used 96 vCPU-minutes."]}}